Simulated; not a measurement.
{"formula": "FePd3Pt2", "space_group": "P2_1/m", "property": "relaxed structure and formation energy", "method": {"name": "r²SCAN", "program": "dft", "known_error": "On magnetic metals in our tests, it missed measured formation enthalpies by 0.08 eV per atom and volumes by 2% on average. Its competing phases and elements may have used any of our builds. Put on one zero, their energies agreed within 0.13 meV per atom in nine of ten, but about one magnetic run in fifty ended in another state."}, "notes": ["A learned potential took the relaxation's first steps, and DFT finished it. No distortion of lower symmetry was looked for, except any that an order of spins or orbitals brings, so the crystal may be unstable against one.", "The values with spin–orbit coupling rest on a further run, with no atom moved and the spins started along c. All the others leave it out.", "The hull is built from a list of measured and predicted phases of these elements, in the same method. Most of those were relaxed by a learned potential and then loosely by DFT, which in a few left the potential's cell as it was.", "In our tests the cohesive energies of 22 transition metals missed by 0.4 eV per atom on average, and a compound carries its elements' errors in proportion.", "The states at the Fermi level are averaged over about 0.1 eV.", "A label such as Pd1 counts that element's sites, in the structure's order.", "The formation energy is relative to ferromagnetic bcc Fe, fcc Pd (ferromagnetic in r²SCAN, unlike the real metal; the moments lower that metal by about 10 meV per Pd atom) and fcc Pt.", "r²SCAN puts the magnetic metals Cr, Fe and Co too low in energy beside many of their compounds, so one that has been made can seem unstable, most of all where that element is among its competing phases. In our tests, the formation energies of CoSb, Co₂P, Zr₂Co, HfCo₂, FeGe, FeSi and Cr₃Si lay about 0.1 to 0.2 eV per atom above measured ones, but those of Pt's alloys with Cr or Fe (CrPt₃, FePt, FePt₃ and Fe₃Pt) lay about as far below.", "r²SCAN can give a metal moments that are too large, or that the real one lacks, and can choose the wrong order."], "values": {"formation_energy_eV_per_atom": -0.158, "energy_above_hull_meV_per_atom": 28, "cohesive_energy_eV_per_atom": 4.88, "band_gap_eV": 0.0, "states_at_fermi_level_per_eV_per_atom": 0.78, "unenhanced_sommerfeld_coefficient_mJ_per_K2_per_mol_of_atoms": 1.84, "density_g_per_cm3": 14.4, "volume_Å3_per_atom": 14.7, "magnetic_order": "ferromagnetic", "kind_of_order_is_decided_in_this_method": true, "net_moment_μB_per_formula_unit": 4.99, "formation_energy_with_spin_orbit_eV_per_atom": -0.152, "band_gap_with_spin_orbit_eV": 0.0, "states_at_fermi_level_with_spin_orbit_per_eV_per_atom": 0.8, "dimensions_of_bonding": 3, "is_polar": false, "nearest_neighbours_Å": {"Fe–Pt": 2.66, "Fe–Pd": 2.68, "Pd–Pd": 2.68}, "neighbours": {"Fe": "5 Pt (2 at 2.66, 2 at 2.68 and 1 at 2.83 Å), 5 Pd (2 at 2.68, 2 at 2.71 and 1 at 2.77 Å) and 2 Fe at 2.75 Å [cuboctahedron]", "Pd1": "6 Pd (2 at 2.68, 2 at 2.75 and 2 at 2.77 Å), 3 Fe (2 at 2.71 and 1 at 2.77 Å) and 3 Pt (1 at 2.72 and 2 at 2.77 Å) [cuboctahedron]", "Pd2": "7 Pd at 2.75 to 2.79 Å and 5 Pt (2 at 2.76, 2 at 2.77 and 1 at 2.83 Å) [cuboctahedron]", "Pd3": "2 Fe at 2.68 Å, 3 Pt (1 at 2.72 and 2 at 2.77 Å) and 7 Pd at 2.75 to 2.86 Å [cuboctahedron]", "Pt1": "3 Fe (2 at 2.68 and 1 at 2.83 Å), 4 Pt (2 at 2.69 and 2 at 2.75 Å) and 5 Pd (1 at 2.72, 2 at 2.76 and 2 at 2.77 Å) [cuboctahedron]", "Pt2": "2 Fe at 2.66 Å, 6 Pd (1 at 2.72, 4 at 2.77 and 1 at 2.83 Å) and 4 Pt (2 at 2.75 and 2 at 2.87 Å) [cuboctahedron]"}, "lowest_mixture_of_other_formulas": [{"formula": "FePd8", "space_group": "I4/mmm", "share_of_atoms": 0.45, "formation_energy_eV_per_atom": -0.104, "structure_is_from": "OQMD"}, {"formula": "FePt3", "space_group": "Pm-3m", "share_of_atoms": 0.4, "formation_energy_eV_per_atom": -0.297, "structure_is_from": "the Materials Project"}, {"formula": "FePd6Pt2", "space_group": "P4_2/mnm", "share_of_atoms": 0.15, "formation_energy_eV_per_atom": -0.135, "structure_is_by_analogy": true}], "energy_above_that_mixture_meV_per_atom": 27}, "structure": {"cell": {"a": 7.701, "b": 2.754, "c": 8.319, "beta": 89.96}, "sites": [["Fe", "2e", 0.1271, 0.25, 0.2485], ["Pd", "2e", 0.1184, 0.25, 0.916], ["Pd", "2e", 0.6262, 0.25, 0.2509], ["Pd", "2e", 0.6347, 0.25, 0.5845], ["Pt", "2e", 0.1153, 0.25, 0.589], ["Pt", "2e", 0.6325, 0.25, 0.9109]], "relaxed_in": "r²SCAN", "before_relaxation": {"source": "a calculated one from the Alexandria database", "space_group": "P2_1/m", "cell": {"a": 7.823, "b": 2.765, "c": 8.344, "beta": 90.03}, "sites": [["Fe", "2e", 0.1263, 0.25, 0.2486], ["Pd", "2e", 0.1184, 0.25, 0.9163], ["Pd", "2e", 0.6262, 0.25, 0.2505], ["Pd", "2e", 0.6342, 0.25, 0.5847], ["Pt", "2e", 0.1157, 0.25, 0.588], ["Pt", "2e", 0.6326, 0.25, 0.9114]]}}, "notes_on_the_results": {"notes": ["The crystal lies 28 meV per atom above another structure of this formula, one built by analogy with a form of Pd₃Pt₂Sb, in space group Cmmm. That structure has a formation energy of −0.186 eV per atom and 14.7 Å³ per atom, and is listed with 6 atoms in its primitive cell. On its own mesh of k-points, that structure's gap is zero in r²SCAN."]}, "run_times": {"relaxation_and_ground_state": ["The learned potential PET-OMat, first guess at the structure, which DFT may not use (12 atoms): 7 s on 4 vCPUs (Intel Xeon).", "r²SCAN single point, 2 runs (12 atoms): 28 s (56 k-points, spin-polarised) and 43 s (264 k-points, light settings) on 4 vCPUs (Intel Xeon).", "r²SCAN single point, 22 runs (spin-polarised): from 16 s (12 atoms, 288 k-points, light settings) to 4.1 min (48 atoms, 72 k-points, light settings) on 16 vCPUs (Intel Xeon), summing to 27 min.", "r²SCAN relaxation, 4 runs (spin-polarised): from 60 s (12 atoms, 480 k-points, 4 steps) to 2.6 min (24 atoms, 240 k-points, 4 steps) on 16 vCPUs (Intel Xeon), summing to 7.2 min.", "r²SCAN single point with band energies (12 atoms, 480 k-points, bands at 326 k-points, spin-polarised): 56 s on 16 vCPUs (Intel Xeon).", "r²SCAN single point with density of states (12 atoms, 108 k-points, 864-point k-mesh for the density of states, spin-polarised): 48 s on 16 vCPUs (Intel Xeon).", "r²SCAN+SOC single point with density of states (12 atoms, 108 k-points, 864-point k-mesh for the density of states): 2.3 min on 16 vCPUs (Intel Xeon).", "Together these used 10 vCPU-hours."]}}